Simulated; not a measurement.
{"fragment": "cyclo[C(CH2CH3)CH2CH2CH2CH]", "formula": "C7H12", "face": "Ru(10-11)", "about": "Part of a network of reactions for the thermal atomic layer deposition of Ru on itself. The slab was cut from the crystal at rev-vdW-DF2's lattice (a = 2.711, c = 4.276 Å), and is 6.5 Å thick, with its lowest 50% of atoms held. In rev-vdW-DF2 its surface energy is 10% above that of the lowest face that was tried, (0001). In rev-vdW-DF2's tests of this slab with Cl, CO and an adatom, a finer k-mesh than the energies' moved an energy of adsorption by up to 0.02 eV (1.0%), a wider cell (where the site was the same) by 0.008 eV (0.4%), and more held layers by 0.09 eV (4.8%), where the percentages are of those energies' mean size.", "method": "Plane-wave PAW DFT. rev-vdW-DF2 made the structures and vibrations, from starts that learned potentials proposed, and r²SCAN+rVV10, optB88-vdW and RPBE are single points on those structures. optB88-vdW is close kin to rev-vdW-DF2, so their agreement shows little, and RPBE has no dispersion, so it binds large fragments too weakly. A star marks what is adsorbed. Each fragment is alone in its cell on a clean face, where a film that grows is crowded and rough. Energies are electronic, with no zero-point energy unless they say so. The slab is Ru56, with its lowest 28 atoms held, in a cell of 0.93 nm² by 25 Å, with a dipole correction. Its k-mesh is 2×2 shifted for structures and 3×3 for energies, which are extrapolated from a Gaussian smearing of 0.2 eV. Each energy had a search for lower electronic states. rev-vdW-DF2's also tested for a magnet, and the other methods have spin only where it found one. Free molecules and solids were relaxed in rev-vdW-DF2 too, in cells and meshes of their own, and each method has one cutoff for them and the slab. Atoms count as bonded within 1.22 times the sum of their covalent radii plus 0.1 Å, and hollows of different stacking aren't told apart. Wavenumbers are with the slab held still, so by the reduced mass the stretch of a bond to one of its atoms is too low, by up to about half where that atom is much the lighter.", "search": "The learned potential PET-MAD relaxed 112 starts, which were made by docking it at random sites. It then tried 96 changes to the lowest. Another learned potential relaxed 144 more starts. DFT relaxed 5 of the proposed structures.", "known_errors": ["Against 9 binding energies of H, O and small molecules on Ru, Rh and Ir, derived from measurements, the mean absolute error was 0.33 eV (29% of the mean size) in rev-vdW-DF2, 0.49 (43%) in r²SCAN+rVV10, 0.33 (29%) in optB88-vdW and 0.29 (25%) in RPBE. In rev-vdW-DF2, all of them were too strong. RPBE's error is mostly that of NH₃ and two alkanes, which it binds too weakly or not at all. In rev-vdW-DF2, 7 differences between them of over 0.2 eV (0.61 on average) were 25% off, and 100% had the right sign. So rev-vdW-DF2 missed our pass mark (0.2 eV and 25%, with differences under 50% off and 85% right in sign). Trends between faces are barely tested. No measured case had a halogen, a precursor or a large ligand, or was on Mo or a compound.", "A random 75 early fragments were searched again, about three times as hard and from another seed. In rev-vdW-DF2 that found a state over 0.1 eV lower (3% of a mean formation energy) in 6 of them, by at most 0.8 eV. The larger ones among them had had about 50 to 65 starts on PET-MAD, where later ones have 112."], "first_starts_that_became_something_else_on_PET-MAD": {"cyclo[C(CH2CH3)CCH2CH2CH2]* + H*": 4}, "adsorption_energy_eV": {"reaction": "cyclo[C(CH2CH3)CH2CH2CH2CH](g) → cyclo[C(CH2CH3)CH2CH2CH2CH]*", "rev-vdW-DF2": -1.72, "r²SCAN+rVV10": -2.05, "optB88-vdW": -1.69, "RPBE": 0.07, "range": "2.12 eV, 153% of their mean size (0.36 eV without RPBE)", "signs": "differ, but only by RPBE's"}, "formation_energy_eV": {"reaction": "7 CH4(g) → cyclo[C(CH2CH3)CH2CH2CH2CH]* + 8 H2(g)", "rev-vdW-DF2": 4.16, "r²SCAN+rVV10": 4.6, "optB88-vdW": 4.18, "RPBE": 6.86, "range": "2.70 eV, 55% of their mean size (0.44 eV without RPBE)", "signs": "agree"}, "desorption": {"about": "Whole, by detailed balance with an ideal gas, assuming that every collision sticks with no barrier, on 15 sites a nm². It may react sooner. The adsorbate's atoms vibrate harmonically on a rigid slab, with imaginary modes and those under 50 cm⁻¹ raised to that, which understates the entropy of what is loosely bound.", "°C": [200, 300, 400], "rev-vdW-DF2_zero_point_change_on_adsorbing_eV": -0.09, "free_energy_of_adsorption_at_10_Pa_eV": {"rev-vdW-DF2": [-0.41, -0.12, 0.17], "r²SCAN+rVV10": [-0.74, -0.45, -0.17], "optB88-vdW": [-0.38, -0.09, 0.19]}, "log10_rate_constant_per_s": {"rev-vdW-DF2": [-0.4, 2.8, 5.1], "r²SCAN+rVV10": [-3.9, -0.1, 2.6], "optB88-vdW": [-0.1, 3.1, 5.3], "range": [3.8, 3.2, 2.7]}, "unbound_at_this_structure_or_too_weakly_bound_for_a_rate_in": ["RPBE"]}, "in_rev-vdW-DF2": {"bonded": "C to 1 Ru; C to 2 Ru", "bonds_to_the_slab_Å": {"C8–Ru(s)": [2.14], "C9–Ru(s)": [2.23, 2.44]}, "own_bonds_Å": {"C1–C5": 1.52, "C5–C8": 1.51, "C8–C9": 1.47, "C9–C11": 1.53, "C11–C14": 1.53, "C8–C17": 1.53, "C14–C17": 1.53}, "bader_charge_e": -0.26, "bader_charges_e": {"C1": 0.02, "C5": 0.05, "C8": -0.11, "C9": -0.23, "C11": 0.04, "C14": 0.04, "C17": 0.04}, "work_function_eV": {"clean": 5.2, "with_it": 4.08}, "d_band_centre_of_the_bonded_atoms_when_clean_eV": -1.38, "largest_move_of_a_slab_atom_Å": 0.15, "wavenumbers_cm-1": "50 71 82 122 177 188 205 234 279 302 355 415 454 566 612 728 735 812 829 867 895 930 940 975 1006 1023 1029 1057 1084 1140 1151 1169 1183 1215 1235 1261 1271 1306 1354 1397 1401 1403 1415 1423 1431 2574 2644 2796 2820 2825 2857 2870 2888 2965 2971 2987 3016", "poses_and_their_eV_above_it_on_the_structures_mesh": [["C to 1 Ru; C to 2 Ru", 0.0], ["H to 1 Ru; C to 1 Ru; C to 2 Ru", 0.0], ["C to 1 Ru; C to 2 Ru; H to 1 Ru", 0.02], ["H to 1 Ru (×3); C to 1 Ru; C to 2 Ru", 0.04], ["H to 1 Ru (×2); C to 1 Ru; C to 2 Ru", 0.04]], "structure_Å": "C1 0.00 0.00 3.04; H2 -0.36 0.59 3.90; H3 -0.65 0.25 2.18; H4 -0.16 -1.07 3.26; C5 1.46 0.30 2.74; H6 2.07 0.12 3.66; H7 1.89 -0.49 2.04; C8 1.74 1.71 2.26; C9 3.10 2.13 1.87; H10 3.88 1.34 1.92; C11 3.41 3.44 2.60; H12 3.95 3.18 3.54; H13 4.07 4.14 2.06; C14 2.04 4.03 2.94; H15 1.65 4.66 2.09; H16 2.06 4.72 3.79; C17 1.14 2.81 3.14; H18 0.08 3.01 2.92; H19 1.20 2.48 4.20; Ru(s) 1.68 2.04 0.15; Ru(s) 4.32 2.03 -0.23"}, "run_times": ["a search for a fragment's poses with the learned potential PET-MAD (75 atoms): 390 s on 16 vCPUs (Intel Xeon).", "relaxations with a learned potential, and not DFT (75 atoms): 26 s on one shared H100.", "rev-vdW-DF2 relaxation of a slab, 6 runs (56 to 75 atoms): 27 to 298 s each on 16 vCPUs (AMD EPYC, Intel Xeon).", "rev-vdW-DF2 single point on a slab, with a search for lower electronic states, 3 runs (56 to 75 atoms): 19 to 386 s each on 16 vCPUs (AMD EPYC).", "r²SCAN+rVV10 single point on a slab, with a search for lower electronic states, 2 runs (56 to 75 atoms): 107 to 552 s each on 16 vCPUs (AMD EPYC, Intel Xeon).", "optB88-vdW single point on a slab, with a search for lower electronic states, 2 runs (56 to 75 atoms): 68 to 147 s each on 16 vCPUs (Intel Xeon).", "RPBE single point on a slab, with a search for lower electronic states, 2 runs (56 to 75 atoms): 29 to 61 s each on 16 vCPUs (AMD EPYC).", "rev-vdW-DF2 force constants of an adsorbate by finite differences in the DFT code, 4 runs (75 atoms): 426 to 842 s each on 16 vCPUs (AMD EPYC, Intel Xeon)."]}